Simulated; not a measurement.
{"formula": "C9H6O4", "space_group": "P2_1/c", "property": "effective masses", "method": {"name": "r²SCAN+rVV10 without spin–orbit coupling or phonons, as the bare bands' conductivity masses, averaged over each edge's carriers at 300 K", "program": "The DFT code and BoltzTraP2 26.3.1"}, "notes": ["A carrier's mass is the harmonic mean over directions.", "The distance to the next band is the least at one k-point, among the states within 0.1 eV of the edge.", "Values are capped at 50 mₑ. A heavier mass is only rough, and the interpolation's noise can make it far too light.", "Coordinates of k are in the reciprocal axes of the conventional cell.", "The remaining notes are on the crystal's structure and ground state.", "In a crystal of molecules, the gap in r²SCAN+rVV10 was typically 35 to 45% narrower than by G₀W₀ in our tests."], "structure": {"cell": {"a": 6.722, "b": 12.223, "c": 9.068, "beta": 111.35}, "sites": [["C", "4e", -0.0149, 0.1469, 0.1045], ["C", "4e", 0.1112, 0.0313, 0.3093], ["C", "4e", 0.1587, 0.5586, 0.9057], ["C", "4e", 0.1874, 0.1361, 0.363], ["C", "4e", 0.2852, 0.5361, 0.0635], ["C", "4e", 0.313, 0.1586, 0.5181], ["C", "4e", 0.3597, 0.612, 0.1957], ["C", "4e", 0.3586, 0.0678, 0.6183], ["C", "4e", 0.4838, 0.0598, 0.7917], ["H", "4e", 0.0454, 0.1539, 0.0083], ["H", "4e", 0.1025, 0.6397, 0.8629], ["H", "4e", 0.1779, 0.6779, 0.4293], ["H", "4e", 0.3754, 0.2392, 0.5592], ["H", "4e", 0.3505, 0.5855, 0.6755], ["H", "4e", 0.412, 0.1046, 0.8641], ["O", "4e", -0.0081, 0.0347, 0.1517], ["O", "4e", 0.1222, 0.2073, 0.2399], ["O", "4e", 0.3278, 0.7094, 0.2012], ["O", "4e", 0.4809, 0.5555, 0.328]], "relaxed_in": "r²SCAN+rVV10", "starting_structure": "a measured one from the Crystallography Open Database"}, "values": {"electron_mass_mₑ": 8.2, "electron_masses_by_direction_mₑ": {"at 13° from a": 5.4, "along b": 7.8, "at 13° from the normal to the ab plane": 19}, "electron_density_of_states_mass_mₑ": 8.3, "effective_density_of_conduction_states_at_300_K_per_cm3": 6e+20, "conduction_bottom_at": "Γ", "distance_to_the_next_conduction_band_eV": 0.0, "hole_mass_mₑ": 6.8, "hole_masses_by_direction_mₑ": {"along a": 2.5, "along b": 48, "normal to the ab plane": "over 50"}, "hole_density_of_states_mass_mₑ": 10, "effective_density_of_valence_states_at_300_K_per_cm3": 8.1e+20, "valence_top_at": "near k = (0, 0, 0.28)", "distance_to_the_next_valence_band_eV": 0.0}, "ground_state": {"method": "r²SCAN+rVV10", "program": "dft", "energy_above_hull_meV_per_atom": 270, "magnetic_order": "none"}, "notes_on_the_results": {"notes": ["The valence band comes within 0.02 eV of its top at Γ too.", "Holes, whose edge lies at a point near k = (0, 0, 0.28): 2.48 mₑ along a, 48.3 along b and 58 normal to the ab plane, with a harmonic mean of 6.81. Their band comes within 0.02 eV of that edge at Γ, where the gap counts as direct. Their density-of-states mass, with all bands and valleys, is 10.2 mₑ. At the edge's own wavevector, the next band lies 0.03 eV lower. Among the states within 0.1 eV of the edge, that vertical distance falls to zero.", "The remaining notes are on the crystal's structure and ground state.", "Its volume ends 8% smaller than in the measured structure from which it began. The calculation leaves out thermal and zero-point expansion."], "on_the_method": {"known_error": "We have no test on crystals of molecules or on bands as narrow as its electrons' and holes', whose masses depend strongly on the functional, and whose real carriers often hop as small polarons."}}, "run_times": {"this_property": ["r²SCAN+rVV10 single point with band energies, 6 runs (76 atoms, 20 k-points): from 11 s (bands at 2 k-points) to 2.0 min (bands at 320 k-points) on 16 vCPUs (Intel Xeon), summing to 6.1 min.", "BoltzTraP2, band interpolation and Boltzmann transport (76 atoms, 8 bands, 234 irreducible k-points): 5 s on 4 vCPUs (Intel Xeon).", "Together these used 98 vCPU-minutes."]}}